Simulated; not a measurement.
{"property": "migration barrier, by several methods", "host": "BN", "host_structure": "zinc-blende", "defect": "interstitial Mn", "charge": 2, "unpaired_electrons": 1, "definition": "The highest point of the lowest path that was found on which the guest can travel without end in at least one direction, counted from the defect's lowest form (a form is a relaxed local minimum), at a fixed charge and spin. As for diffusion in equilibrium, the path needn't pass through that form, though a guest that starts there has to get out of it first. The guest may take a host atom's site while that atom stays beside it (within 3.3 Å for the lowest form, unless the path has a lower one, and about 4.7 Å on the way, or 0.3 Å more in the larger cell). It leaves out the energy to form the defect, and any trapping at others. That path is r²SCAN's, for travel in all three dimensions. A rough first look in r²SCAN tried the charges +3, +2, +1 and 0. This one was taken as the lowest of those over part of the gap. It needn't be the stable one at a given Fermi level.", "in_every_method": "The structures are r²SCAN's, in fixed supercells on the host's r²SCAN lattice, and the other methods' values are at those. A method shares the doubts of those that it builds on. There is no zero-point, thermal or spin–orbit term, and the two functionals have no added dispersion term. The number of unpaired electrons is held. A charged cell has a uniform background, and no correction, which would nearly cancel in a barrier.", "check_against_measurements": "Only the two functionals were set against measurements of anything like this defect. The search can miss a lower form or path, which no later method would mend, and a measured barrier can include trapping or be along a harder direction.", "methods": [{"method": "r²SCAN", "program": "dft", "how": "Plane-wave PAW DFT, on the host's r²SCAN lattice, with the supercell fixed and all atoms free. Forms were relaxed from many starts and joined by climbing-image elastic bands, in r²SCAN at 420 eV, in 128 sites with one mean-value k-point. The search then went on from its low forms and hops in 432 sites with the Γ point. In all it took 226 relaxations and 216 bands in r²SCAN. r²SCAN's barrier is from single points on the deciding structures, at 520 eV with one mean-value k-point. Those runs were made earlier, and aren't among the times below.", "known_error": "It missed 10 loosely measured barriers of interstitials, most in nitrides, by 0.43 eV on average (at worst 1.15 too low).", "doubts": ["Some of these results are doubtful; see the notes after them."], "barrier_eV": 2.83, "notes_on_the_results": {"doubts": ["If the spin changes on the way, to 3 unpaired electrons, the barrier in r²SCAN could be as low as 2.72 eV. The crossing between the spins wasn't calculated.", "If the spin changes on the way, to 3 unpaired electrons, the barrier in HSE06 could be as low as 2.59 eV. The crossing between the spins wasn't calculated. That was in the earlier runs, in which HSE06 also relaxed the structures."]}}, {"method": "HSE06", "program": "dft", "how": "r²SCAN's value, plus the change from r²SCAN to HSE06 in self-consistent single points, in 128 sites at 520 eV with one mean-value k-point.", "known_error": "With its own structures it did about as well as r²SCAN on those.", "doubts": ["Some of these results are doubtful; see the notes after them."], "barrier_eV": 2.73, "notes_on_the_results": {"doubts": ["In earlier runs, with structures that HSE06 relaxed itself, its barrier was 2.96 eV, so r²SCAN's may not suit this or the later methods."]}}, {"method": "RPA+ on r²SCAN's orbitals", "program": "dft", "how": "r²SCAN's value, plus the change from r²SCAN to exact exchange with random-phase correlation and a local short-range correction, evaluated once on r²SCAN's orbitals. That is for the whole cell of 128 sites at 500 eV, without the cores' correlation, at the one k-point (½, ½, 0).", "known_error": "It wasn't checked on this sort of defect, and was no nearer than r²SCAN to other guests' measured barriers. Another k-point moved its change by up to 0.24 eV in a test with a small gap, and by 0.03 or less in four others.", "barrier_eV": 2.8, "each_run_with_its_scf": ["19.8 minutes on 32 vCPUs, with 27 GiB", "16.9 minutes on 32 vCPUs, with 27 GiB"]}, {"method": "RPA+ on HSE06's orbitals", "program": "dft", "how": "HSE06's value, plus the change from HSE06 to exact exchange with random-phase correlation and a local short-range correction, evaluated once on HSE06's orbitals. That is for the whole cell of 128 sites at 500 eV, without the cores' correlation, at the one k-point (½, ½, 0).", "known_error": "It wasn't checked on this sort of defect, and was no nearer than r²SCAN to other guests' measured barriers. Other k-points moved its change by up to 0.05 eV in five hops in Si and Ge.", "barrier_eV": 2.82, "each_run_with_its_scf": ["66.6 minutes on 32 vCPUs, with 34 GiB", "26.3 minutes on 32 vCPUs, with 34 GiB"]}, {"method": "CCSD(T) embedded in RPA+", "program": "dft", "how": "The value in RPA+ on HSE06's orbitals, plus the change when coupled cluster with singles, doubles and perturbative triples replaces it for 61 electrons on and around 1 Mn, 6 N and 4 B, in the same cell and at the same k-point. It keeps about 8 to 11 virtual natural orbitals for each occupied one, with an MP2 correction for more. The rest of the crystal stays in RPA+.", "known_error": "It wasn't checked on this sort of defect, and was no nearer than r²SCAN to other guests' measured barriers. A larger region or more virtual orbitals moved it by up to 0.03 eV in five simple closed-shell hops.", "barrier_eV": 2.85, "each_run_with_its_scf_and_rpa": ["73.9 minutes on 60 vCPUs, with 84 GiB", "81.2 minutes on 60 vCPUs, with 83 GiB"]}], "warnings_in_those_runs": {"correlation_precision": "With these settings, the correlated method runs partly below double precision."}, "structures": {"about": "r²SCAN's places in the smaller cell, in Å, of the atoms near the change, at the minimum and then at the saddle, where like atoms are paired by nearness. The saddle needn't lie beside the minimum, so the arrows needn't show a single hop, and an atom's periodic image may be nearer to the guest than the place that is shown. A star marks CCSD(T)'s region.", "unit_cell_ang": [[3.61, 0.0, 0.0], [0.0, 3.61, 0.0], [0.0, 0.0, 3.61]], "supercell_ang": [[0.0, 7.219, 7.219], [7.219, 0.0, 7.219], [7.219, 7.219, 0.0]], "atoms": ["Mn* 0.00 0.00 0.00 → -0.70 -0.25 0.18", "N* -1.87 0.08 0.08 → -2.26 0.03 -0.08", "B* -0.80 -1.15 -1.15 → -0.70 -1.26 -1.28", "B* -1.07 1.07 1.07 → -0.70 1.22 1.20", "B* 1.14 0.81 -1.14 → 0.98 0.87 -0.92", "B* 1.15 -1.15 0.80 → 1.10 -0.95 0.89", "N* -0.08 0.08 1.87 → 0.10 0.03 1.88", "N* -0.08 1.87 0.08 → 0.04 1.81 0.00", "N* 0.07 -1.94 -0.07 → 0.11 -1.95 -0.09", "N* 1.94 -0.07 -0.07 → 1.89 -0.03 -0.03", "N* 0.07 -0.07 -1.94 → 0.04 -0.06 -1.87", "B -2.70 -0.92 0.90 → -2.84 -0.93 0.87", "N -1.77 -1.83 1.77 → -1.75 -1.78 1.72", "B -0.89 -2.77 0.89 → -0.87 -2.78 0.86", "B -0.90 -0.92 2.70 → -0.87 -0.92 2.72", "B -2.70 0.90 -0.92 → -2.83 0.94 -1.00", "N -1.80 -1.86 -1.86 → -1.80 -1.91 -1.91", "N -1.88 1.88 1.88 → -1.80 1.85 1.84", "B 0.92 0.90 2.70 → 1.00 0.92 2.74", "B -0.90 2.70 -0.92 → -0.90 2.69 -0.93", "B 0.92 2.70 0.90 → 0.98 2.72 0.90", "B 2.77 0.89 0.89 → 2.78 0.89 0.89", "B -0.89 0.89 -2.77 → -0.90 0.87 -2.75", "N -1.77 1.77 -1.83 → -1.79 1.77 -1.83", "N 1.83 1.77 1.77 → 1.87 1.79 1.78", "B 0.99 -0.99 -2.81 → 0.98 -0.96 -2.78", "B 0.99 -2.81 -0.99 → 1.01 -2.80 -0.98", "B 2.81 -0.99 -0.99 → 2.78 -0.94 -0.95", "N 1.86 -1.86 1.80 → 1.86 -1.85 1.79", "N 1.86 1.80 -1.86 → 1.82 1.77 -1.82", "N 1.87 -1.86 -1.87 → 1.87 -1.84 -1.85"]}, "run_times": ["r²SCAN single point, in the DFT code, 2 runs (129 atoms): 13 to 14 s each on 16 vCPUs (AMD EPYC).", "HSE06 single point, in the DFT code, 2 runs (129 atoms): 56 to 82 s each on 16 vCPUs (AMD EPYC).", "RPA+ single point on r²SCAN's orbitals, in the DFT code, 2 runs (129 atoms): 1,014 to 1,191 s each on 32 vCPUs (AMD EPYC).", "RPA+ single point on HSE06's orbitals, in the DFT code, 2 runs (129 atoms): 1,581 to 4,000 s each on 32 vCPUs (AMD EPYC, Intel Xeon).", "CCSD(T) within RPA+ single point on HSE06's orbitals, in the DFT code, 2 runs (129 atoms): 4,435 to 4,872 s each on 60 vCPUs (Intel Xeon)."]}